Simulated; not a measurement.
{"formula": "Nb3VGa2C2", "space_group": "P3m1", "property": "magnetic moments under pressure", "method": {"name": "r²SCAN, from cells of slightly less and more volume with the shape and atoms relaxed, at 0 K", "program": "dft", "known_error": "In our tests of r²SCAN on three strongly magnetic metals, the net moment's fall with pressure was within 12% of the measured one in two of them, but three times too small in YFe₂, and in 29 crystals whose d ln m/d ln V was 1 or more, another meta-GGA found no magnetic order in half, and typically differed by a factor of two in the rest."}, "caution": "The crystal's structure or ground state is in some doubt; see the notes after the results.", "structure": {"cell": {"a": 3.091, "c": 13.358}, "sites": [["Nb", "1a", 0, 0, 0], ["Nb", "1a", 0, 0, 0.3281], ["Nb", "1b", "1/3", "2/3", 0.5141], ["V", "1b", "1/3", "2/3", 0.8303], ["Ga", "1a", 0, 0, 0.6781], ["Ga", "1b", "1/3", "2/3", 0.1642], ["C", "1c", "2/3", "1/3", 0.4211], ["C", "1c", "2/3", "1/3", 0.9052]], "relaxed_in": "r²SCAN", "starting_structure": "a calculated one from the Open Quantum Materials Database"}, "values": {"log_moment_slope_with_log_volume": 18.6, "hydrostatic_bulk_modulus_GPa": 183}, "ground_state": {"method": "r²SCAN", "program": "dft", "energy_above_hull_meV_per_atom": 23, "magnetic_order": "antiferromagnetic", "kind_of_order_is_decided_in_this_method": false}, "notes_on_the_results": {"notes": ["With 2% less and more volume (steps of 0.02 in ln V), and the shape and atoms relaxed, in the same magnetic order, the pressure changes by +3.84 and −3.49 GPa, which is a bulk modulus of 183 GPa. Each 1% of volume changes a by 0.34% and c by 0.31%.", "The integral of the spin density's size, which is 0.07 μB per atom, changes by −43.23% when squeezed and by +31.00% when stretched, so d ln m/d ln V is 18.56.", "The remaining notes are on the crystal's structure and ground state.", "The magnetic order is undecided, since the lowest states are too close to rank with confidence. Only some starts reach its moments, and DFT often gives such a metal moments that the real one lacks, so this one's may not be real."]}, "run_times": {"this_property": ["r²SCAN relaxation in a fixed cell, 8 runs (16 atoms, 480 k-points, spin-polarised): from 66 s to 1.7 min (both of those: 3 steps) on 16 vCPUs, summing to 11 min."]}}